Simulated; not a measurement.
{"formula": "C8H12CuN4O6V2", "space_group": "P2_1/c", "property": "relaxed structure and formation energy", "method": {"name": "r²SCAN+rVV10", "program": "dft", "known_error": "On molecular and organic crystals with hydrogen in our tests, none with a Hubbard U, it put 14 formation energies 0.1 eV per atom below their measured enthalpies, and made volumes 5% too small, on average. Its competing phases and elements may have used any of our builds. Put on one zero, their energies agreed within 0.13 meV per atom in nine of ten, but about one magnetic run in fifty ended in another state."}, "notes": ["The hull is built from a list of measured and predicted phases of these elements, in the same method. Most of those were relaxed by a learned potential and then loosely by DFT, which in a few left the potential's cell as it was.", "In our tests the cohesive energies of 22 transition metals missed by 0.4 eV per atom on average, and a compound carries its elements' errors in proportion.", "The formation energy leaves out zero-point energy, which matters with so much hydrogen.", "An organic compound can lie far above the hull and still keep, since its bonds change only over high barriers.", "The groups are judged by their atoms' distances, and leave out bonds to metals.", "A label such as C1 counts that element's sites, in the structure's order.", "Our list of phases has no other structure of this formula, so none was compared.", "r²SCAN binds monovalent Cu in oxides too weakly against divalent Cu and the metal, by about 0.1 eV for each Cu atom in our test against measurement. So it makes Cu₂O unstable against CuO and Cu, though the real one is stable.", "Without a U, the gap in r²SCAN+rVV10 of a compound with moments on an open d shell can be several times too narrow.", "r²SCAN+rVV10 can choose the wrong magnetic order, or give one to a crystal that really has none."], "caution": "Some of these results are doubtful; see the notes after them.", "values": {"formation_energy_eV_per_atom": -0.648, "energy_above_hull_meV_per_atom": 177, "cohesive_energy_eV_per_atom": 4.89, "band_gap_eV": 1.76, "gap_is_direct": false, "least_direct_gap_eV": 1.88, "density_g_per_cm3": 2.19, "volume_Å3_per_atom": 9.78, "magnetic_order": "ferromagnetic", "kind_of_order_is_decided_in_this_method": false, "net_moment_μB_per_formula_unit": 1.0, "covalent_groups_of_non_metals_per_formula_unit": {"C4H6N2": 2}, "dimensions_of_bonding": 2, "is_polar": false, "nearest_neighbours_Å": {"C–H": 1.08, "C–N": 1.33, "V–O": 1.61, "Cu–O": 1.9}, "neighbours": {"Cu": "2 O at 1.90 Å and 2 N at 1.98 Å [CuO₂N₂ square]", "V": "4 O (1 at 1.61, 1 at 1.68 and 2 at 1.79 Å) [VO₄ tetrahedron, uneven bonds]", "C1 and C2": "1 H at 1.08 Å, 1 C at 1.37 Å and 1 N at 1.37 Å (C–C–N 106 to 109°)", "C3": "1 H at 1.08 Å and 2 N at 1.33 and 1.34 Å (N–C–N 111°)", "C4": "3 H at 1.09 Å and 1 N at 1.45 Å", "O1": "1 V at 1.68 Å and 1 Cu at 1.90 Å (V–O–Cu 152°)", "O2": "1 V at 1.61 Å", "O3": "2 V at 1.79 Å (135° apart)", "N1": "2 C at 1.33 and 1.37 Å (106° apart) and 1 Cu at 1.98 Å", "N2": "3 C (1 at 1.34, 1 at 1.37 and 1 at 1.45 Å)", "H1, H2, H3, H4, H5 and H6": "1 C at 1.08 to 1.09 Å"}, "shortest_distances_of_other_pairs_Å": {"V–V": 3.32, "Cu–V": 3.48}, "lowest_mixture_of_other_formulas": [{"formula": "NH4CH2O2N", "space_group": "Ibam", "share_of_atoms": 0.333, "formation_energy_eV_per_atom": -0.731, "structure_is_from": "the Materials Project"}, {"formula": "C", "share_of_atoms": 0.207}, {"formula": "NH3", "space_group": "P2_13", "share_of_atoms": 0.202, "formation_energy_eV_per_atom": -0.365, "structure_is_from": "the Materials Project"}, {"formula": "V3O5(OH)", "space_group": "P2_1/c", "share_of_atoms": 0.202, "formation_energy_eV_per_atom": -2.485, "structure_is_by_analogy": true}, {"formula": "Cu", "share_of_atoms": 0.03}, {"formula": "C3H6N6", "space_group": "P2_1/c", "share_of_atoms": 0.025, "formation_energy_eV_per_atom": -0.23}], "energy_above_that_mixture_meV_per_atom": 177}, "structure": {"cell": {"a": 9.367, "b": 5.271, "c": 15.109, "beta": 120.1}, "sites": [["Cu", "2a", 0, 0, 0], ["V", "4e", 0.3782, 0.0462, 0.2251], ["C", "4e", 0.0401, 0.6437, 0.8544], ["C", "4e", 0.0471, 0.5554, 0.1384], ["C", "4e", 0.2063, 0.0979, 0.4838], ["C", "4e", 0.3393, 0.7271, 0.4524], ["O", "4e", 0.2236, 0.5223, 0.6073], ["O", "4e", 0.311, 0.1722, 0.2944], ["O", "4e", 0.4864, 0.7384, 0.7884], ["N", "4e", 0.0579, 0.2057, 0.4428], ["N", "4e", 0.1999, 0.6128, 0.9324], ["H", "4e", -0.0025, 0.2005, 0.1988], ["H", "4e", 0.1768, 0.595, 0.1848], ["H", "4e", 0.2981, 0.5307, 0.4366], ["H", "4e", 0.3173, 0.1644, 0.5499], ["H", "4e", 0.3869, 0.7176, 0.9026], ["H", "4e", 0.4349, 0.7466, 0.5324]], "relaxed_in": "r²SCAN+rVV10", "before_relaxation": {"source": "a measured one from the Crystallography Open Database", "space_group": "P2_1/c", "cell": {"a": 9.673, "b": 5.341, "c": 15.411, "beta": 121.77}, "sites": [["Cu", "2a", 0, 0, 0], ["V", "4e", 0.3824, 0.0492, 0.2258], ["C", "4e", 0.0304, 0.6315, 0.8507], ["C", "4e", 0.052, 0.5603, 0.1399], ["C", "4e", 0.1995, 0.1035, 0.4801], ["C", "4e", 0.3263, 0.7375, 0.4468], ["O", "4e", 0.2238, 0.5179, 0.609], ["O", "4e", 0.3226, 0.1733, 0.2957], ["O", "4e", 0.4905, 0.7326, 0.789], ["N", "4e", 0.0538, 0.2098, 0.4413], ["N", "4e", 0.1904, 0.6014, 0.9271], ["H", "4e", 0.0126, 0.2415, 0.1978], ["H", "4e", 0.1633, 0.5874, 0.1819], ["H", "4e", 0.2892, 0.5676, 0.4299], ["H", "4e", 0.2949, 0.1637, 0.5365], ["H", "4e", 0.3684, 0.7084, 0.9057], ["H", "4e", 0.4104, 0.7475, 0.5176]]}}, "measured": ["Measured at an unlisted temperature: a = 9.673 Å, b = 5.341 Å, c = 15.411 Å and β = 121.77° (Tong et al., Crystal Growth & Design, 2013; COD 4507368). The relaxed volume is 4.7% smaller. In the measured cell, the relaxed fractional coordinates put every atom but H within 0.13 Å of its measured place, and every H within 0.27 Å. A measured place of H is often rough, above all where it was found with X-rays, which hardly see H and put it too near the atom that it is bonded to."], "notes_on_the_results": {"notes": ["DFT reaches this structure both by itself and after a learned potential has taken the relaxation's first steps. No distortion of lower symmetry was looked for, except any that an order of spins or orbitals brings, so the crystal may be unstable against one.", "The lowest orders that were compared lie within 1 meV per magnetic atom of each other, so in this method the crystal would order only below about 10 K, if at all, unless other pairs of spins couple more strongly.", "Through its 2 O and 2 N, Cu shares corners with 2 V. Through its 4 O, V shares corners with 1 Cu and 2 V (V–O–V 135°). That count leaves out C.", "The strongest bonds, judged by their lengths, form layers, and the shortest contact between those is O–H at 2.34 Å. Between atoms other than H it is O–N at 3.14 Å.", "The formation energy is relative to fcc Cu, bcc V, graphite, O₂ molecules, N₂ molecules and H₂ molecules.", "The magnetic order is undecided, since the lowest states are too close to rank with confidence.", "The gap depends on the order: in r²SCAN+rVV10 and on the same k-points, another state, with opposed spins and no net moment, has a gap that is 0.06 eV wider.", "The band gap runs from the top of the valence bands at the zone-boundary point k = (0.5, 0, 0) in the majority spin to the bottom of the conduction bands at the zone-boundary point k = (0.5, 0, 0) in the other. The least direct gap within one spin lies at the zone-boundary point k = (0.5, 0, 0). Here k is in the reciprocal axes of the conventional cell."]}, "run_times": {"relaxation_and_ground_state": ["The learned potential PET-OMat, first guess at the structure, which DFT may not use (66 atoms): 23 s on 4 vCPUs (AMD EPYC).", "r²SCAN+rVV10 single point, 11 runs: from 8 s (66 atoms, 12 k-points, light settings) to 33 s (132 atoms, 8 k-points, spin-polarised, light settings) on 16 vCPUs, summing to 3.6 min.", "r²SCAN+rVV10 relaxation, 5 runs (66 atoms, spin-polarised): from 24 s (18 k-points, 2 steps) to 74 s (72 k-points, 2 steps) on 16 vCPUs (AMD EPYC), summing to 4.3 min.", "r²SCAN+rVV10 single point with band energies, 2 runs (66 atoms, 72 k-points, spin-polarised): 62 s (bands at 43 k-points) and 66 s (bands at 23 k-points) on 16 vCPUs.", "Together these used 2.7 vCPU-hours."]}}